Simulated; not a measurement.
{"formula": "CoI2·2H2O", "space_group": "P-1", "property": "magnetic ground state among collinear orders", "method": {"name": "r²SCAN+U+rVV10 (U = 2.3 eV on Co)", "program": "dft", "known_error": "On oxides and halides with a U in our tests, it told rightly whether a magnet has a net moment or is an antiferromagnet in 158 of 184, missed measured ordered moments by 0.3 μB on average, and gave an order to 10 of 11 that really have none. Its competing phases and elements may have used any of our builds. Put on one zero, their energies agreed within 0.13 meV per atom in nine of ten, but about one magnetic run in fifty ended in another state."}, "notes": ["The moments are spins alone, and a site's is that within a sphere whose radius is about 0.4 of its atom's shortest bond.", "The values with spin–orbit coupling rest on a further run, with no atom moved and the spins started along c. All the others leave it out.", "In our tests on oxides, the gap in r²SCAN with a U missed measured ones by 0.5 eV on average, and was about as often too wide as too narrow.", "With a U, an order of the d orbitals can distort a crystal far more than it really does."], "caution": "Some of these results are doubtful; see the notes after them.", "values": {"magnetic_order": "antiferromagnetic", "kind_of_order_is_decided_in_this_method": true, "net_moment_μB_per_formula_unit": 0.0, "site_moments_μB": {"Co": [2.53, -2.53], "I": [0.06, -0.06]}, "with_spin_orbit": {"sizes_of_spin_moments_μB": {"Co": 2.53}}, "without_it_on_the_same_k_points": {"sizes_of_spin_moments_μB": {"Co": 2.53}}, "list_of_orders_from_another_structure_or_filling": [{"order": "the ground state's order (spins opposed in none of the Co–Co pairs at 4.05 Å and half at 6.20 Å)", "energy_meV_per_magnetic_atom": -1.9}, {"order": "spins opposed in none of the Co–Co pairs at 4.05 Å and all at 6.20 Å", "energy_meV_per_magnetic_atom": -1.2}, {"order": "parallel spins", "energy_meV_per_magnetic_atom": 0}, {"order": "spins opposed in all of the Co–Co pairs at 4.05 Å and none at 6.20 Å", "energy_meV_per_magnetic_atom": 5.1}]}, "structure": {"cell": {"a": 4.055, "b": 5.788, "c": 6.59, "alpha": 97.6, "beta": 105.97, "gamma": 92.75}, "sites": [["Co", "1a", 0, 0, 0], ["O", "2i", 0.0602, 0.7249, 0.168], ["H", "2i", 0.125, 0.3981, 0.8565], ["H", "2i", 0.158, 0.7603, 0.3228], ["I", "2i", 0.3722, 0.7755, 0.7311]], "relaxed_in": "r²SCAN+U+rVV10 (U = 2.3 eV on Co)", "starting_structure": "a guess, made by putting other elements into a known structure and scaling its cell"}, "ground_state": {"method": "r²SCAN+U+rVV10", "program": "dft", "energy_above_hull_meV_per_atom": 5}, "notes_on_the_results": {"notes": ["By their coarse meshes of k-points, the list's energies can be several meV off.", "The runs in the list of orders had another structure, spin state or filling of the orbitals than the ground state, so their energies don't measure the coupling of its spins.", "The crystal's relaxation began in space group C2/m with 9 atoms in the primitive cell, and didn't keep that symmetry.", "Spins are parallel out to 5.79 Å, and opposed in all of the Co–Co pairs at 6.59 Å and in all at 6.72 Å. The spins form alternating (001) layers, 6.3 Å apart.", "This is the lowest state found from 12 collinear starts. The list's distances and energies, per Co, are from rougher runs with fewer k-points, on one structure from earlier in the search, far from the final one. With the two compared states relaxed and with the full k-points, this state lies 1.8 meV per Co below parallel spins. The list leaves out further states, from +5.8 up.", "Parallel spins gain 39 meV per Co by a distortion that changes the crystal's symmetry, to which an opposed order led, and the comparison allows for that.", "The electrons with a U may settle in several states, and this is the lowest that a search found in this cell. The orbitals with a U have less symmetry than the starting structure, and the atoms were free to follow."]}}